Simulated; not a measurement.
{"formula": "Cd8Te7Se", "space_group": "F-43m", "property": "large polarons", "method": {"name": "r²SCAN+rVV10, by Fröhlich's model and Feynman's solution of it, from the band masses, the Born charges and the vibrations at Γ, with the response to a field in r²SCAN", "program": "dft", "known_error": "In our tests on six simple semiconductors and halides, the electrons' coupling lay within 20% of the value that follows from measurements in five (listed by Devreese, arXiv:cond-mat/0004497) and was half of it in CuCl (whose measured phonon we took from memory), and holes, edges of d or f bands and compounds of Pb, Bi or Po weren't tested."}, "notes": ["Spin–orbit coupling is left out. Where the edge is made of the p, d or f levels of Te or Se, it can change a mass severalfold, and the other values change with the mass.", "Masses are in electron masses, at the polar phonons' energy from each band edge, and α is the Fröhlich coupling. The model leaves out short-range forces, which can trap a carrier whatever its α.", "The remaining notes are on the crystal's structure and ground state.", "Without spin–orbit coupling, a narrow gap in r²SCAN+rVV10 of a compound of Sb, Te, Hg or Tl can be too wide as well as too narrow.", "With spin–orbit coupling a gap in r²SCAN+rVV10 is usually too narrow, so it needn't be nearer the real one than the gap without."], "caution": "Some of these results are doubtful; see the notes after them.", "values": {"electron_frohlich_coupling": 0.306, "electron_polaron_binding_meV": 6.5, "electron_polaron_mass_m_e": 0.099, "hole_frohlich_coupling": 0.74, "hole_polaron_binding_meV": 16, "hole_polaron_mass_m_e": 0.72, "mean_longitudinal_polar_phonon_meV": 21}, "structure": {"cell": {"a": 12.931}, "sites": [["Cd", "16e", 0.1254, 0.1254, 0.1254], ["Cd", "16e", 0.6201, 0.6201, 0.6201], ["Te", "4a", 0, 0, 0], ["Te", "24g", 0.5011, 0.25, 0.25], ["Se", "4b", 0.5, 0.5, 0.5]], "relaxed_in": "r²SCAN+rVV10", "starting_structure": "an ordered model of a disordered alloy, made by putting other elements into a structure from the Materials Project or the Crystallography Open Database and relaxing it with the learned potential PET-OMat"}, "ground_state": {"method": "r²SCAN+rVV10", "program": "dft", "energy_above_hull_meV_per_atom": 7, "magnetic_order": "none"}, "notes_on_the_results": {"notes": ["ε∞ is 7.42 and ε₀ is 10.5, and 1/ε∞ − 1/ε₀, as a mean over directions, is 0.0393. The longitudinal polar modes that screen most lie at about 21 meV.", "Electrons: the conductivity mass is 0.094, and α uses ⟨√m⟩² = 0.094. Summed over the polar modes, α is 0.31, and with a mean phonon of 21 meV the length √(ħ/2mω) is 43.8 Å. The polaron is bound by 6.5 meV, and its mass is 0.099.", "Holes: the conductivity mass is 0.63, and α uses ⟨√m⟩² = 0.55, over 3 bands. Summed over the polar modes, α is 0.74, and with a mean phonon of 21 meV the length √(ħ/2mω) is 18.1 Å. The polaron is bound by 15.8 meV, and its mass is 0.72. By direction and band, the masses run from about 0.078 to 2.3 or more, so one mass stands for them only roughly.", "With so narrow a calculated gap, ε∞ and a light band's mass can be far off, and the polarons' values with them.", "The remaining notes are on the crystal's structure and ground state.", "The ground state's band edges weren't searched for again with spin–orbit coupling, so its gap with that may be too wide."]}, "run_times": {"this_property": ["r²SCAN+rVV10 finite-difference Γ-point phonons with their ground state (16 atoms, 4×4×4 k-mesh): 2.1 min on 16 vCPUs (AMD EPYC).", "r²SCAN DFPT permittivity and Born charges with their ground state (16 atoms, 4×4×4 k-mesh, 6×6×6 k-mesh for the density and further k-points of its own for the field's response): 2.7 min on 16 vCPUs (AMD EPYC).", "r²SCAN+rVV10 single point with band energies (16 atoms, 4×4×4 k-mesh, bands at 49 k-points): 25 s on 16 vCPUs (AMD EPYC).", "Together these used 83 vCPU-minutes."]}}